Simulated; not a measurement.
{"formula": "Na3LiU2S6", "space_group": "C2/m", "property": "band gap", "method": {"name": "HSE06, without phonons or spin–orbit coupling", "program": "dft", "known_error": "We have no test on such magnets, and in our tests on four magnetic dioxides of actinides HSE06 missed the measured gap by 0.3 eV on average."}, "notes": ["HSE06 with spin–orbit coupling isn't set up here for magnets.", "Spin–orbit coupling, which is left out, splits a partly filled f shell, and may change this gap markedly.", "Coordinates of k are in the reciprocal axes of the conventional cell.", "The remaining notes are on the crystal's structure and ground state.", "A partly filled 5f shell has several states in r²SCAN, and a calculation can end in one that is up to 0.1 eV per atom above the lowest, with another gap and another ranking of the magnetic orders.", "The ground state's moments on uranium are the spins alone, without the orbital moments that spin–orbit coupling brings. The real moments on uranium, and their order, may be quite different, or they may vanish.", "r²SCAN puts the filled 5f levels of uranium too high and the empty ones too low, which can close a gap, and then makes its magnetic order unreliable.", "The ground state's two gaps alone don't show whether spin–orbit coupling has inverted the bands.", "r²SCAN can give a metal moments that are too large, or that the real one lacks, and can choose the wrong order."], "caution": "Some of these results are doubtful; see the notes after them.", "structure": {"cell": {"a": 6.898, "b": 11.937, "c": 6.955, "beta": 109.3}, "sites": [["Na", "2a", 0, 0, 0], ["Na", "4g", 0, 0.3387, 0], ["Li", "2d", 0, 0.5, 0.5], ["U", "4h", 0, 0.1672, 0.5], ["S", "4i", 0.2306, 0, 0.7276], ["S", "8j", 0.2488, 0.3272, 0.727]], "relaxed_in": "r²SCAN", "starting_structure": "a calculated one, made by putting other elements into a structure from the Materials Project or the Crystallography Open Database and relaxing it with the learned potential PET-OMat"}, "values": {"band_gap_eV": 2.35, "gap_type": "direct", "valence_top_at": "zone-boundary point k = (0, 1, 0)", "conduction_bottom_at": "zone-boundary point k = (0, 1, 0)", "least_direct_gap_eV": 2.35, "band_gap_with_spin_orbit_eV": null}, "ground_state": {"method": "r²SCAN", "program": "dft", "energy_above_hull_meV_per_atom": 3, "band_gap_eV": 0.0, "band_gap_with_spin_orbit_eV": 0.1, "magnetic_order": "ferromagnetic", "kind_of_order_is_decided_in_this_method": false}, "notes_on_the_results": {"notes": ["Both edges belong to the majority spin.", "HSE06's state is the lower of two that were found with the d or f orbitals filled differently, by 48 meV per atom.", "The structure was relaxed as a metal's, since r²SCAN leaves it no gap.", "The remaining notes are on the crystal's structure and ground state.", "The magnetic order is undecided, since the lowest states are too close to rank with confidence.", "The ground state's bands, in r²SCAN, touch or overlap only slightly, and that functional can close a real gap."]}, "run_times": {"this_property": ["HSE06 single point with band energies, 2 runs (12 atoms, 63 k-points, bands at 8 k-points, spin-polarised): 9.0 to 27 min each on 16 vCPUs (AMD EPYC).", "PBEsol+U single point, 2 runs (12 atoms, 12 k-points, spin-polarised): 14 s to 1.7 min each on 4 vCPUs (AMD EPYC).", "PBEsol+U search for the lowest filling of the orbitals (12 atoms, 12 k-points, spin-polarised, light settings): 2.8 min on 4 vCPUs (AMD EPYC).", "Together these used 10 vCPU-hours."]}}